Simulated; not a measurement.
{"formula": "ZnInAsTe", "space_group": "R3m", "property": "Pockels effect", "method": {"name": "r²SCAN perturbation theory for χ⁽²⁾, the Raman tensors and the Born charges, and r²SCAN+rVV10 finite displacements for the vibrations at Γ, in a clamped cell at 0 K and at low optical frequency", "program": "The DFT code, with our own scripts for combining those by Veithen, Gonze and Ghosez's formula", "known_error": "The error of these figures isn't known, since our tests against measurement counted no such run."}, "notes": ["The values leave out spin–orbit coupling.", "The remaining notes are on the crystal's structure and ground state.", "Without spin–orbit coupling, a narrow gap in r²SCAN+rVV10 of a compound of Sb, Te, Hg or Tl can be too wide as well as too narrow.", "With spin–orbit coupling a gap in r²SCAN+rVV10 is usually too narrow, so it needn't be nearer the real one than the gap without."], "caution": "Some of these results are doubtful; see the notes after them.", "structure": {"cell": {"a": 4.303, "c": 21.095}, "sites": [["Zn", "3a", 0, 0, 0], ["In", "3a", 0, 0, 0.4875], ["As", "3a", 0, 0, 0.1149], ["Te", "3a", 0, 0, 0.6227]], "relaxed_in": "r²SCAN+rVV10", "starting_structure": "a calculated one, made by putting other elements into a structure from the Materials Project or the Crystallography Open Database and relaxing it with the learned potential PET-OMat"}, "values": {"largest_r_pm_per_V": null, "largest_n3r_pm_per_V": null, "largest_n3r_over_the_permittivity_along_the_field_pm_per_V": null}, "ground_state": {"method": "r²SCAN+rVV10", "program": "dft", "energy_above_hull_meV_per_atom": 10, "magnetic_order": "none"}, "notes_on_the_results": {"notes": ["This run failed a check, so its figures are only in these notes, as calculated, and aren't given as values. In r²SCAN+rVV10 the least direct gap is only 0.66 eV, which is too small for us to rely on a response of third order.", "The electrons' response keeps r²SCAN's own gap, which is about 0.7 eV on its k-mesh, though a mesh can miss the band edges. The cell is clamped, as above its acoustic resonances, so the part that a piezoelectric strain adds is left out.", "r in pm/V, with its electrons' and its ions' parts in brackets, and x along a and z along c: r₂₂ = +4.10 (+4.97, −0.87), r₃₃ = −3.79 (−4.99, +1.20), r₅₁ = +2.47 (+2.75, −0.28), r₁₃ = +2.41 (+2.69, −0.28), and symmetry gives the rest.", "The largest coefficient for any polarisation of the light and direction of the field is 5.48 pm/V, for light polarised at θ = 71° from z and φ = −30° from x, and a field at θ = 72° from z and φ = −30° from x. The clamped permittivity along that field is 12.9.", "Of that coefficient, taken as positive, the electrons give +6.42 pm/V and the ions −0.94. The ions' largest parts come from the vibrations at 223 cm⁻¹ (−1.20 pm/V, with its kinetic energy 63% on As and 37% on In) and 42 cm⁻¹ (+0.19 pm/V, with 33% on In, 31% on Te, 18% on Zn and 18% on As).", "The electrons' refractive index n at low frequency is 3.205 for light polarised across c and 3.164 along it. A field E changes the refractive index n by −n³rE/2.", "The product n³r reaches 180 pm/V, for about the same light and field as r.", "The ratio of n³r to the clamped permittivity along the field reaches 13.9 pm/V, for about the same light and field as r."]}, "run_times": {"this_property": ["r²SCAN DFPT Raman tensors and χ⁽²⁾ with their ground state (4 atoms, 6×6×6 k-mesh, 10×10×10 k-mesh for the density and further k-points of its own for the field's response): 5.8 min on 16 vCPUs (AMD EPYC).", "r²SCAN+rVV10 finite-difference Γ-point phonons with their ground state (4 atoms, 392 k-points): 39 s on 16 vCPUs (Intel Xeon).", "r²SCAN DFPT permittivity and Born charges with their ground state (4 atoms, 392 k-points, 392-point k-mesh for the density and further k-points of its own for the field's response): 95 s on 4 vCPUs (AMD EPYC 9R45).", "Together these used 1.8 vCPU-hours."]}}